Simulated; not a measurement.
{"formula": "Ag4SF3", "space_group": "P2/c", "property": "electric field gradients and quadrupole couplings", "method": {"name": "r²SCAN", "program": "dft", "known_error": "In our tests on 74 crystals, 83 quadrupole couplings of various elements lay typically 10% from the measured ones, and within 25% four times in five, though small ones can be far off."}, "notes": ["The gradients are for atoms at rest. Vzz is the tensor's principal value of largest size. A coupling is the size of eQVzz/h, for the isotope's tabulated quadrupole moment Q (Stone, IAEA, INDC(NDS)-0833, 2021). A site's number counts its element's sites in the structure's order."], "caution": "Some of these results are doubtful; see the notes after them.", "structure": {"cell": {"a": 5.493, "b": 7.523, "c": 6.315, "beta": 110.99}, "sites": [["Ag", "4g", 0.2251, 0.128, 0.4841], ["Ag", "4g", 0.2799, 0.3627, 1.0099], ["S", "2e", 0, 0.388, 0.25], ["F", "2e", 0, 0.8686, 0.25], ["F", "2f", 0.5, 0.0818, 0.25], ["F", "2f", 0.5, 0.6555, 0.25]], "relaxed_in": "r²SCAN", "starting_structure": "a calculated one from the Alexandria database"}, "values": {"sites": {"Ag1": {"Vzz_1e21_V_per_m2": -3.14, "asymmetry": 0.62}, "Ag2": {"Vzz_1e21_V_per_m2": -3.19, "asymmetry": 0.94}, "S": {"Vzz_1e21_V_per_m2": 7.01, "asymmetry": 0.77, "Vzz_axis": "along c", "isotope": "33S", "quadrupole_coupling_size_MHz": 11.8, "highest_NQR_line_MHz": 6.43}, "F1": {"Vzz_1e21_V_per_m2": 2.12, "asymmetry": 0.63}, "F2": {"Vzz_1e21_V_per_m2": -2.01, "asymmetry": 0.87}, "F3": {"Vzz_1e21_V_per_m2": 5.88, "asymmetry": 0.57}}}, "ground_state": {"method": "r²SCAN", "program": "dft", "energy_above_hull_meV_per_atom": 39, "magnetic_order": "none"}, "notes_on_the_results": {"notes": ["By Löwdin's projections, S's p orbital along the axis of Vzz holds 1.46 electrons, and the two across it 1.63 each on average. These counts move charge from anions to cations, so they compare only between sites with like neighbours, and to about 0.03 electron. In our tests an imbalance of under 0.2 electron followed the gradient poorly.", "At Ag1, Ag2, F1, F2 and F3, a coarser mesh of k-points may change the gradient by up to a quarter, or by 0.04 × 10²¹ V/m² where it is small.", "Where the asymmetry is near 1, Vzz's sign and axis say little."]}, "run_times": {"this_property": ["r²SCAN single point with electric field gradients, 2 runs (16 atoms): 14 s (360 k-points) and 30 s (840 k-points) on 16 vCPUs (AMD EPYC).", "r²SCAN single point (16 atoms, 360 k-points): 20 s on 16 vCPUs (AMD EPYC).", "Together these used 17 vCPU-minutes."]}}